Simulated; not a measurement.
{"formula": "C24H26Br2Si2", "space_group": "P-1", "property": "Bader charges", "method": {"name": "r²SCAN+rVV10, with Bader's analysis of an all-electron density by linearised augmented plane waves (LAPW), on the structure that was relaxed by PAW", "program": "dft", "known_error": "We give no figure for the error by LAPW, which is used since the crystal has a C–C bond under 1.3 Å. How the electrons of a short C–C bond, triple or double, are divided between its two carbons is sensitive to the method and the basis, so those carbons' own charges are less sure than an element's mean."}, "notes": ["Sites are numbered by element in the order of the structure's list, and are given only where an element's atoms differ by 0.05 e or more.", "A Bader charge is not an oxidation state: in a salt it's usually smaller, and in an alloy it also counts how the atoms share the space.", "Our own script averages the atoms' charges, and gives any maximum of the density on a bond between two like atoms of a non-metal or metalloid to those atoms.", "The remaining notes are on the crystal's structure and ground state.", "In a crystal of molecules, the gap in r²SCAN+rVV10 was typically 35 to 45% narrower than by G₀W₀ in our tests."], "values": {"mean_charges_e": {"Si": 2.97, "C": -0.27, "H": 0.02, "Br": -0.1}, "charges_of_unlike_sites_e": {"C1": 0.09, "C2": -0.55, "C3": -0.77, "C4": -0.43, "C5": 0.01, "C6": -0.75, "C7": 0.0, "C8": 0.0, "C9": -0.75, "C10": 0.01, "C11": -0.1, "C12": 0.03, "H1": 0.02, "H2": 0.01, "H3": 0.01, "H4": 0.01, "H5": 0.05, "H6": 0.05, "H7": 0.01, "H8": 0.01, "H9": 0.02, "H10": 0.07, "H11": 0.0, "H12": 0.04, "H13": 0.01}, "mean_basin_volumes_Å3": {"Si": 4.4, "C": 12.5, "H": 7.2, "Br": 36.3}}, "structure": {"cell": {"a": 7.406, "b": 8.981, "c": 9.814, "alpha": 112.52, "beta": 96.25, "gamma": 94.85}, "sites": [["Si", "2i", 0.224, 0.2969, 0.0328], ["C", "2i", 0.0398, 0.993, 0.438], ["C", "2i", 0.0486, 0.1054, 0.708], ["C", "2i", 0.069, 0.2648, 0.159], ["C", "2i", 0.1143, 0.1827, 0.8388], ["C", "2i", 0.2213, 0.0804, 0.4446], ["C", "2i", 0.2688, 0.5163, 0.063], ["C", "2i", 0.2773, 0.2423, 0.5428], ["C", "2i", 0.3391, 1.0005, 0.3465], ["C", "2i", 0.442, 0.213, 0.057], ["C", "2i", 0.4484, 0.3211, 0.5461], ["C", "2i", 0.4353, 0.7639, 0.5481], ["C", "2i", 0.4883, 0.9237, 0.6492], ["H", "2i", 0.0347, 0.1357, 0.1354], ["H", "2i", 0.059, 0.6852, 0.8508], ["H", "2i", 0.1356, 0.325, 0.2752], ["H", "2i", 0.1434, 0.5731, 0.0752], ["H", "2i", 0.1858, 0.309, 0.6153], ["H", "2i", 0.2955, 0.8758, 0.2678], ["H", "2i", 0.3251, 0.5288, 0.9691], ["H", "2i", 0.3675, 0.5849, 0.1641], ["H", "2i", 0.4098, 0.0899, 0.0517], ["H", "2i", 0.3954, 0.9877, 0.7219], ["H", "2i", 0.5247, 0.2856, 0.1658], ["H", "2i", 0.4895, 0.4477, 0.6199], ["H", "2i", 0.4739, 0.7919, 0.029], ["Br", "2i", 0.198, 0.6597, 0.5404]], "relaxed_in": "r²SCAN+rVV10", "starting_structure": "a measured one from the Crystallography Open Database"}, "ground_state": {"method": "r²SCAN+rVV10", "program": "dft", "energy_above_hull_meV_per_atom": 214, "magnetic_order": "none"}, "notes_on_the_results": {"notes": ["The basins leave out 4% of the cell, where the density is under 0.001 electrons per bohr³."]}, "run_times": {"this_property": ["r²SCAN+rVV10 all-electron LAPW single point with Bader charges (54 atoms, 80 k-points): 5.0 min on 16 vCPUs (Intel Xeon)."]}}